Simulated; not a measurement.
{"formula": "LiH2AsO4", "space_group": "Pna2_1", "property": "large polarons", "method": {"name": "r²SCAN, by Fröhlich's model and Feynman's solution of it, from the band masses, the Born charges and the vibrations at Γ", "program": "dft", "known_error": "In our tests on six simple semiconductors and halides, the electrons' coupling lay within 20% of the value that follows from measurements in five (listed by Devreese, arXiv:cond-mat/0004497) and was half of it in CuCl (whose measured phonon we took from memory), and holes, edges of d or f bands and compounds of Pb, Bi or Po weren't tested."}, "notes": ["Spin–orbit coupling is left out. Where an edge is made of the levels of As, other than s levels, it can change that carrier's mass severalfold, and the other values change with the mass.", "Masses are in electron masses, at the polar phonons' energy from each band edge, and α is the Fröhlich coupling. The model leaves out short-range forces, which can trap a carrier whatever its α.", "The remaining notes are on the crystal's structure and ground state.", "The gap in r²SCAN is typically 20 to 30% too narrow, by our tests."], "structure": {"cell": {"a": 6.401, "b": 7.711, "c": 7.308}, "sites": [["Li", "4a", 0.0182, 0.2148, 0], ["H", "4a", 0.016, 0.8786, 0.0574], ["H", "4a", 0.0168, 0.3633, 0.3276], ["As", "4a", 0.1976, 0.5799, 0.1739], ["O", "4a", 0.0596, 0.0114, 0.5971], ["O", "4a", 0.0785, 0.3808, 0.2001], ["O", "4a", 0.0778, 0.691, 0.0097], ["O", "4a", 0.2191, 0.6864, 0.3694]], "relaxed_in": "r²SCAN", "starting_structure": "a measured one from the Crystallography Open Database"}, "values": {"electron_frohlich_coupling": 2.41, "electron_polaron_binding_meV": 200, "electron_polaron_mass_m_e": 0.98, "hole_frohlich_coupling": null, "hole_polaron_binding_meV": null, "hole_polaron_mass_m_e": null, "mean_longitudinal_polar_phonon_meV": 80}, "ground_state": {"method": "r²SCAN", "program": "dft", "energy_above_hull_meV_per_atom": 5, "magnetic_order": "none"}, "notes_on_the_results": {"notes": ["ε∞ is 2.40 and ε₀ is 5.13, and 1/ε∞ − 1/ε₀, as a mean over directions, is 0.221. The longitudinal polar modes that screen most lie between 33 and 340 meV. One mean stands for them only roughly.", "Electrons, at Γ: the conductivity mass is 0.60, and α uses ⟨√m⟩² = 0.59. Summed over the polar modes, α is 2.41, and with a mean phonon of 80 meV the length √(ħ/2mω) is 9.0 Å. The polaron is bound by 200 meV, and its mass is 0.98.", "Holes, at Γ: the conductivity mass is 19, and α uses ⟨√m⟩² = 12, over 2 bands. Summed over the polar modes, α is 10.95, and with a mean phonon of 80 meV the length √(ħ/2mω) is 2.0 Å. The polaron is bound by 1250 meV, and its mass is 4200. With the band's anisotropy, the coupling adds to the polaron's mass, to first order, as α = 12.68 would in a round band. The bands' mixing, which is left out, would make the polaron heavier. By direction and band, the masses run from about 5.4 to 48 or more, so one mass stands for them only roughly. The polaron's binding and mass are unsure, since so strongly coupled a carrier may well trap itself and hop, which a large polaron's model doesn't describe. Many carriers would lie further from the edge than the band was followed, so the conductivity mass and the polaron's mass are rough. None of these numbers for the holes counts as a value, since in some directions their band turns back short of the energy at which its mass is fitted, so that the fitted masses jump from one direction to the next.", "Each band within 0.12 eV of an edge is calculated out to 0.4 Å⁻¹ from it, and interpolated smoothly between the calculated directions. The conductivity mass is from the carriers' mean squared speed in those bands, by Boltzmann's weights. Their kT is set to two fifths of the phonons' energy, so that a parabolic band's current would be carried at that energy.", "For the coupling and the range of masses, a band is taken as a parabola in each direction, which understates α and the polaron's mass where it flattens further out. Where it doesn't reach the phonons' energy, the parabola is fitted where it comes nearest to that, and is rough. In the coupling, a split-off band counts by its Boltzmann factor at 300 K, or is left out if it's over 0.04 eV away and flat in some direction. A polaron's mass is the conductivity mass times the factor that Feynman's whole solution gives for the ellipsoid that best fits its band."]}, "run_times": {"this_property": ["r²SCAN DFPT Γ-point phonons, permittivity and Born charges with their ground state (32 atoms, 36 k-points, further k-points of its own for the field's response): 87 s on 16 vCPUs (AMD EPYC).", "r²SCAN single point with band energies (32 atoms, 36 k-points, bands at 56 k-points): 18 s on 16 vCPUs (AMD EPYC).", "Together these used 28 vCPU-minutes."]}}